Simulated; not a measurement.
{"formula": "SiP2", "space_group": "Pnma", "property": "spin–orbit splittings at the band edges", "method": {"name": "r²SCAN with spin–orbit coupling", "program": "dft", "known_error": "In our tests on 11 semiconductors with no atom heavier than tellurium, r²SCAN's split-off energies were typically 5% under the measured ones (in Carrier and Wei, arXiv:cond-mat/0403409), while its gaps are usually too narrow, and its spin splittings have had only one test against measurement (Sakano et al., arXiv:1205.3005)."}, "notes": ["The bands, and so the gap, were made self-consistent with spin–orbit coupling, with no atom moved.", "The crystal has an inversion, which with time reversal keeps every level twofold, so no band's spins are split.", "Coordinates of k are in the reciprocal axes of the conventional cell.", "The remaining notes are on the crystal's structure and ground state.", "The gap in r²SCAN+rVV10 is typically 20 to 30% too narrow, by our tests."], "structure": {"cell": {"a": 10.166, "b": 3.435, "c": 14.132}, "sites": [["Si", "4c", 0.1234, 0.25, 0.1557], ["Si", "4c", 0.1603, 0.25, 0.7692], ["P", "4c", 0.0062, 0.25, 0.884], ["P", "4c", 0.0903, 0.25, 0.6125], ["P", "4c", 0.2051, 0.25, 0.3041], ["P", "4c", 0.2935, 0.25, 0.0514]], "relaxed_in": "r²SCAN+rVV10", "starting_structure": "a calculated one from the Materials Cloud three-dimensional crystals database, as copied in the data set Massive Atomic Diversity"}, "values": {"r²SCAN_gap_without_the_coupling_eV": 1.54, "r²SCAN_gap_with_the_coupling_eV": 1.53, "valence_top_at": "Γ", "conduction_bottom_at": "near k = (0.46, 0, 0)", "valence_spin_splitting_meV": 0, "valence_spin_splitting_coefficient_α_eV_Å": 0, "conduction_spin_splitting_meV": 0, "conduction_spin_splitting_coefficient_α_eV_Å": 0}, "measured": ["Measured: optical gap 2.06 eV (5.5 K, A-exciton photoluminescence)."], "ground_state": {"method": "r²SCAN+rVV10", "program": "dft", "energy_above_hull_meV_per_atom": 18, "magnetic_order": "none"}, "notes_on_the_results": {"notes": ["Without the coupling, neither edge is a threefold level that lies clear of the other bands, so no split-off energy is given.", "The remaining notes are on the crystal's structure and ground state.", "The crystal lies 18 meV per atom above another structure of this formula, a measured one (COD 8104412) in space group Pa-3, whose strongest bonds, judged by their lengths, form a three-dimensional network."]}, "run_times": {"this_property": ["r²SCAN single point (24 atoms, 20 k-points): 10 s on 4 vCPUs (AMD EPYC).", "r²SCAN single point (24 atoms, 84 k-points): 7 s on 16 vCPUs (AMD EPYC).", "r²SCAN single point with band energies, 3 runs (24 atoms, 20 k-points): from 6 s (bands at 17 k-points) to 8 s (bands at 20 k-points) on 16 vCPUs (AMD EPYC), summing to 22 s.", "r²SCAN single point with band energies (24 atoms, 20 k-points, bands at 4 k-points): 13 s on 4 vCPUs (AMD EPYC).", "r²SCAN+SOC single point with band energies (24 atoms, 20 k-points, with a search for the band edges over many further k-points): 19 s on 16 vCPUs (AMD EPYC).", "Together these used 14 vCPU-minutes."]}}